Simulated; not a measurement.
{"material": "amorphous In₂Zn₂O₅ on GaN", "family": "amorphous insulators on GaN and silicon carbide", "design": {"channel": "GaN", "host": "Zn", "guest": "In", "share": 0.5, "nitrogen": 0}, "what": "one periodic stack of amorphous In₂Zn₂O₅ and GaN(0001), with two interfaces", "formula": "Ga120In30Zn30H18N120O84", "method": "Quenched from the melt with the learned potential PET-MAD, and partly relaxed in r²SCAN with the channel's inner planes held. The barriers use this stack's line-up, HSE06 edges for the channel, and dielectric-dependent PBE0 edges for the vibrating glass. The channel is two mirrored halves, whose backs are capped with hydrogen and face each other across a gap.", "check_against_measurements": {"summary": "Barriers for holes were compared with 18 photoemission values from three groups, mostly of simple oxides on GaN. A change of insulator within one group's values was 0.63 eV off, against 1.03 eV for predicting no change, but among the metal oxides alone it was hardly better than predicting no change. Barriers for electrons failed the same check (1.6 eV off, no better than no change), and oxynitrides, the interface's own dipole and the other properties are unchecked.", "properties": {"barrier for holes": {"bar": "missed, with an error in a change of 0.63 eV, where 0.5 was allowed and predicting no change gives 1.03", "least_change_taken_as_resolved": "0.65 eV"}}, "failed": {"barrier for electrons": "an error in a change of 1.63 eV, against a bar of 0.50 and 1.60 for predicting no change"}}, "known_limit": "Against 12 measured cases on GaN and SiC, ten of this method's conduction edges were within about 0.8 eV, as often high as low. MgO's was about 3 eV too low, and that of an oxide of Al and Ti 1.5 eV too high. So a change in the barrier for electrons between insulators was no better than predicting none.", "caveats": ["By our own rule, a cell is partly crystallised if its cations' strongest Bragg peak is over half a perfect crystal's. Glassy ones have 0.15 to 0.4 of it, and some lie between.", "The hybrid's gaps of these glasses can miss those of real films by about 2 eV either way. Silica's is 9.9 eV against a measured 8.9 (Afanas'ev and Stesmans, 2000), and MgO's barriers on GaN are 2.3 eV for holes and 0.1 for electrons, against a measured 1.2 and 2.8 (Supardan and colleagues, 2019)."], "against_photoemission": "This very pair wasn't compared. In the check's ZnO on GaN, the barrier for holes is 0.71 eV below one group's measured value. This design may miss by another amount.", "quench_ps": 13.8, "partly_crystallised": false, "strongest_bragg_peak_of_the_cations": 0.275, "barriers_ev": {"electrons": -1.483, "holes": 0.768}, "r2scan_gap_at_one_k_point_ev": 1.553, "largest_force_left_ev_angstrom": 0.07, "structure_from_learned_potential": {"lattice_angstrom": [[9.567, 5.524, 0.0], [-9.567, 5.524, 0.0], [0.0, 0.0, 49.644]], "sites_fractional": [["Ga", 0.0025, 0.5032, 0.5639], ["Ga", 0.1669, 0.835, 0.5656], ["Ga", 0.0016, 0.0033, 0.5642], ["Ga", 0.1674, 0.333, 0.5645], ["Ga", 0.3352, 0.6697, 0.5643], ["Ga", 0.336, 0.1675, 0.5672], ["Ga", 0.5022, 0.5002, 0.5659], ["Ga", 0.6669, 0.836, 0.5639], ["Ga", 0.5, 0.0001, 0.5661], ["Ga", 0.6684, 0.3352, 0.5659], ["Ga", 0.8331, 0.6668, 0.564], ["Ga", 0.8341, 0.1688, 0.5656], ["N", 0.1693, 0.6709, 0.5518], ["N", 0.334, 0.0015, 0.553], ["N", 0.1715, 0.1683, 0.5523], ["N", 0.3354, 0.5013, 0.5526], ["N", 0.5002, 0.8361, 0.5517], ["N", 0.5007, 0.3332, 0.553], ["N", 0.6657, 0.6672, 0.5519], ["N", 0.8345, 0.0031, 0.5518], ["N", 0.6662, 0.1673, 0.5528], ["N", 0.8334, 0.4999, 0.5518], ["N", 0.0011, 0.8348, 0.5521], ["N", 0.0011, 0.3343, 0.552], ["Ga", 0.1671, 0.6676, 0.5128], ["Ga", 0.3336, 0.0005, 0.5135], ["Ga", 0.168, 0.1669, 0.5131], ["Ga", 0.3339, 0.5002, 0.5131], ["Ga", 0.5, 0.8341, 0.5127], ["Ga", 0.4999, 0.3329, 0.5135], ["Ga", 0.6662, 0.6664, 0.5128], ["Ga", 0.8336, 0.0007, 0.5128], ["Ga", 0.6664, 0.1666, 0.5134], ["Ga", 0.8329, 0.4995, 0.5128], ["Ga", 0.0005, 0.8335, 0.5129], ["Ga", 1.0, 0.3331, 0.5129], ["N", 0.0, 0.5, 0.5], ["N", 0.1667, 0.8333, 0.5], ["N", 0.0, 0.0, 0.5], ["N", 0.1667, 0.3333, 0.5], ["N", 0.3333, 0.6667, 0.5], ["N", 0.3333, 0.1667, 0.5], ["N", 0.5, 0.5, 0.5], ["N", 0.6667, 0.8333, 0.5], ["N", 0.5, 0.0, 0.5], ["N", 0.6667, 0.3333, 0.5], ["N", 0.8333, 0.6667, 0.5], ["N", 0.8333, 0.1667, 0.5], ["Ga", 0.0, 0.5, 0.4605], ["Ga", 0.1667, 0.8333, 0.4605], ["Ga", 0.0, 0.0, 0.4605], ["Ga", 0.1667, 0.3333, 0.4605], ["Ga", 0.3333, 0.6667, 0.4605], ["Ga", 0.3333, 0.1667, 0.4605], ["Ga", 0.5, 0.5, 0.4605], ["Ga", 0.6667, 0.8333, 0.4605], ["Ga", 0.5, 0.0, 0.4605], ["Ga", 0.6667, 0.3333, 0.4605], ["Ga", 0.8333, 0.6667, 0.4605], ["Ga", 0.8333, 0.1667, 0.4605], ["N", 0.1667, 0.6667, 0.4476], ["N", 0.3333, 1.0, 0.4476], ["N", 0.1667, 0.1667, 0.4476], ["N", 0.3333, 0.5, 0.4476], ["N", 0.5, 0.8333, 0.4476], ["N", 0.5, 0.3333, 0.4476], ["N", 0.6667, 0.6667, 0.4476], ["N", 0.8333, 1.0, 0.4476], ["N", 0.6667, 0.1667, 0.4476], ["N", 0.8333, 0.5, 0.4476], ["N", 0.0, 0.8333, 0.4476], ["N", 1.0, 0.3333, 0.4476], ["Ga", 0.1667, 0.6667, 0.4082], ["Ga", 0.3333, 1.0, 0.4082], ["Ga", 0.1667, 0.1667, 0.4082], ["Ga", 0.3333, 0.5, 0.4082], ["Ga", 0.5, 0.8333, 0.4082], ["Ga", 0.5, 0.3333, 0.4082], ["Ga", 0.6667, 0.6667, 0.4082], ["Ga", 0.8333, 1.0, 0.4082], ["Ga", 0.6667, 0.1667, 0.4082], ["Ga", 0.8333, 0.5, 0.4082], ["Ga", 0.0, 0.8333, 0.4082], ["Ga", 1.0, 0.3333, 0.4082], ["N", 0.0, 0.5, 0.3953], ["N", 0.1667, 0.8333, 0.3953], ["N", 0.0, 0.0, 0.3953], ["N", 0.1667, 0.3333, 0.3953], ["N", 0.3333, 0.6667, 0.3953], ["N", 0.3333, 0.1667, 0.3953], ["N", 0.5, 0.5, 0.3953], ["N", 0.6667, 0.8333, 0.3953], ["N", 0.5, 0.0, 0.3953], ["N", 0.6667, 0.3333, 0.3953], ["N", 0.8333, 0.6667, 0.3953], ["N", 0.8333, 0.1667, 0.3953], ["Ga", 0.0, 0.5, 0.3559], ["Ga", 0.1667, 0.8333, 0.3559], ["Ga", 0.0, 0.0, 0.3559], ["Ga", 0.1667, 0.3333, 0.3559], ["Ga", 0.3333, 0.6667, 0.3559], ["Ga", 0.3333, 0.1667, 0.3559], ["Ga", 0.5, 0.5, 0.3559], ["Ga", 0.6667, 0.8333, 0.3559], ["Ga", 0.5, 0.0, 0.3559], ["Ga", 0.6667, 0.3333, 0.3559], ["Ga", 0.8333, 0.6667, 0.3559], ["Ga", 0.8333, 0.1667, 0.3559], ["N", 0.1667, 0.6667, 0.343], ["N", 0.3333, 1.0, 0.343], ["N", 0.1667, 0.1667, 0.343], ["N", 0.3333, 0.5, 0.343], ["N", 0.5, 0.8333, 0.343], ["N", 0.5, 0.3333, 0.343], ["N", 0.6667, 0.6667, 0.343], ["N", 0.8333, 1.0, 0.343], ["N", 0.6667, 0.1667, 0.343], ["N", 0.8333, 0.5, 0.343], ["N", 0.0, 0.8333, 0.343], ["N", 1.0, 0.3333, 0.343], ["H", 0.3333, 1.0, 0.3225], ["H", 0.1667, 0.1667, 0.3225], ["H", 0.3333, 0.5, 0.3225], ["H", 0.5, 0.8333, 0.3225], ["H", 0.6667, 0.6667, 0.3225], ["H", 0.6667, 0.1667, 0.3225], ["H", 0.8333, 0.5, 0.3225], ["H", 0.0, 0.8333, 0.3225], ["H", 1.0, 0.3333, 0.3225], ["Ga", 0.0004, 0.5025, 0.0018], ["Ga", 0.1673, 0.8355, 0.9996], ["Ga", 0.0013, 0.9999, 0.9986], ["Ga", 0.164, 0.3315, 0.0005], ["Ga", 0.3342, 0.6671, 0.9993], ["Ga", 0.3365, 0.1696, 0.9997], ["Ga", 0.5014, 0.5008, 0.0018], ["Ga", 0.6649, 0.8339, 0.0015], ["Ga", 0.5011, 0.0004, 0.997], ["Ga", 0.6712, 0.3352, 0.9993], ["Ga", 0.8345, 0.6685, 0.0], ["Ga", 0.8323, 0.1634, 0.9986], ["N", 0.1692, 0.6699, 0.0129], ["N", 0.3361, 0.0019, 0.0117], ["N", 0.1681, 0.1661, 0.0127], ["N", 0.3326, 0.4999, 0.013], ["N", 0.4971, 0.835, 0.0128], ["N", 0.5034, 0.3338, 0.0128], ["N", 0.6671, 0.6679, 0.0136], ["N", 0.8355, 0.0005, 0.0125], ["N", 0.6663, 0.1652, 0.0119], ["N", 0.8327, 0.5019, 0.0135], ["N", 0.0021, 0.8352, 0.0129], ["N", 0.9967, 0.3314, 0.0128], ["Ga", 0.1676, 0.6677, 0.0521], ["Ga", 0.3344, 0.0002, 0.0515], ["Ga", 0.1668, 0.1662, 0.0519], ["Ga", 0.3331, 0.5003, 0.0522], ["Ga", 0.4991, 0.8339, 0.0519], ["Ga", 0.5007, 0.3331, 0.0522], ["Ga", 0.6672, 0.667, 0.0525], ["Ga", 0.8343, 0.0007, 0.0519], ["Ga", 0.6664, 0.166, 0.0514], ["Ga", 0.8327, 0.5002, 0.0524], ["Ga", 0.0005, 0.8338, 0.052], ["Ga", 0.9991, 0.3324, 0.0521], ["N", 0.0, 0.5, 0.0652], ["N", 0.1667, 0.8333, 0.0652], ["N", 0.0, 0.0, 0.0652], ["N", 0.1667, 0.3333, 0.0652], ["N", 0.3333, 0.6667, 0.0652], ["N", 0.3333, 0.1667, 0.0652], ["N", 0.5, 0.5, 0.0652], ["N", 0.6667, 0.8333, 0.0652], ["N", 0.5, 0.0, 0.0652], ["N", 0.6667, 0.3333, 0.0652], ["N", 0.8333, 0.6667, 0.0652], ["N", 0.8333, 0.1667, 0.0652], ["Ga", 0.0, 0.5, 0.1046], ["Ga", 0.1667, 0.8333, 0.1046], ["Ga", 0.0, 0.0, 0.1046], ["Ga", 0.1667, 0.3333, 0.1046], ["Ga", 0.3333, 0.6667, 0.1046], ["Ga", 0.3333, 0.1667, 0.1046], ["Ga", 0.5, 0.5, 0.1046], ["Ga", 0.6667, 0.8333, 0.1046], ["Ga", 0.5, 0.0, 0.1046], ["Ga", 0.6667, 0.3333, 0.1046], ["Ga", 0.8333, 0.6667, 0.1046], ["Ga", 0.8333, 0.1667, 0.1046], ["N", 0.1667, 0.6667, 0.1175], ["N", 0.3333, 1.0, 0.1175], ["N", 0.1667, 0.1667, 0.1175], ["N", 0.3333, 0.5, 0.1175], ["N", 0.5, 0.8333, 0.1175], ["N", 0.5, 0.3333, 0.1175], ["N", 0.6667, 0.6667, 0.1175], ["N", 0.8333, 1.0, 0.1175], ["N", 0.6667, 0.1667, 0.1175], ["N", 0.8333, 0.5, 0.1175], ["N", 0.0, 0.8333, 0.1175], ["N", 1.0, 0.3333, 0.1175], ["Ga", 0.1667, 0.6667, 0.1569], ["Ga", 0.3333, 1.0, 0.1569], ["Ga", 0.1667, 0.1667, 0.1569], ["Ga", 0.3333, 0.5, 0.1569], ["Ga", 0.5, 0.8333, 0.1569], ["Ga", 0.5, 0.3333, 0.1569], ["Ga", 0.6667, 0.6667, 0.1569], ["Ga", 0.8333, 1.0, 0.1569], ["Ga", 0.6667, 0.1667, 0.1569], ["Ga", 0.8333, 0.5, 0.1569], ["Ga", 0.0, 0.8333, 0.1569], ["Ga", 1.0, 0.3333, 0.1569], ["N", 0.0, 0.5, 0.1698], ["N", 0.1667, 0.8333, 0.1698], ["N", 0.0, 0.0, 0.1698], ["N", 0.1667, 0.3333, 0.1698], ["N", 0.3333, 0.6667, 0.1698], ["N", 0.3333, 0.1667, 0.1698], ["N", 0.5, 0.5, 0.1698], ["N", 0.6667, 0.8333, 0.1698], ["N", 0.5, 0.0, 0.1698], ["N", 0.6667, 0.3333, 0.1698], ["N", 0.8333, 0.6667, 0.1698], ["N", 0.8333, 0.1667, 0.1698], ["Ga", 0.0, 0.5, 0.2093], ["Ga", 0.1667, 0.8333, 0.2093], ["Ga", 0.0, 0.0, 0.2093], ["Ga", 0.1667, 0.3333, 0.2093], ["Ga", 0.3333, 0.6667, 0.2093], ["Ga", 0.3333, 0.1667, 0.2093], ["Ga", 0.5, 0.5, 0.2093], ["Ga", 0.6667, 0.8333, 0.2093], ["Ga", 0.5, 0.0, 0.2093], ["Ga", 0.6667, 0.3333, 0.2093], ["Ga", 0.8333, 0.6667, 0.2093], ["Ga", 0.8333, 0.1667, 0.2093], ["N", 0.1667, 0.6667, 0.2222], ["N", 0.3333, 1.0, 0.2222], ["N", 0.1667, 0.1667, 0.2222], ["N", 0.3333, 0.5, 0.2222], ["N", 0.5, 0.8333, 0.2222], ["N", 0.5, 0.3333, 0.2222], ["N", 0.6667, 0.6667, 0.2222], ["N", 0.8333, 1.0, 0.2222], ["N", 0.6667, 0.1667, 0.2222], ["N", 0.8333, 0.5, 0.2222], ["N", 0.0, 0.8333, 0.2222], ["N", 1.0, 0.3333, 0.2222], ["H", 0.3333, 1.0, 0.2427], ["H", 0.1667, 0.1667, 0.2427], ["H", 0.3333, 0.5, 0.2427], ["H", 0.5, 0.8333, 0.2427], ["H", 0.6667, 0.6667, 0.2427], ["H", 0.6667, 0.1667, 0.2427], ["H", 0.8333, 0.5, 0.2427], ["H", 0.0, 0.8333, 0.2427], ["H", 1.0, 0.3333, 0.2427], ["In", 0.9793, 0.2415, 0.7828], ["O", 0.5564, 0.1473, 0.7047], ["O", 0.6655, 0.8429, 0.6008], ["Zn", 0.0601, 0.5939, 0.7822], ["O", 0.8304, 0.6704, 0.6009], ["O", 0.4878, 0.5891, 0.6967], ["O", 0.5836, 0.9718, 0.8939], ["Zn", 0.816, 0.7525, 0.889], ["In", 0.6994, 0.8784, 0.786], ["Zn", 0.2161, 0.463, 0.8986], ["O", 0.2403, 0.0715, 0.8109], ["Zn", 0.8487, 0.3527, 0.6208], ["O", 0.793, 0.2504, 0.9064], ["In", 0.0217, 0.9934, 0.8304], ["O", 0.8196, 0.9978, 0.6444], ["O", 0.8226, 0.1559, 0.9609], ["O", 0.6417, 0.8276, 0.965], ["In", 0.4861, 0.4929, 0.8838], ["In", 0.5499, 0.7244, 0.7301], ["In", 0.819, 0.8606, 0.6729], ["Zn", 0.3307, 0.3289, 0.6241], ["O", 0.3505, 0.1803, 0.9617], ["O", 0.8838, 0.5878, 0.7637], ["O", 0.3899, 0.2112, 0.7653], ["In", 0.4354, 0.2672, 0.8209], ["In", 0.9978, 0.5022, 0.6756], ["O", 0.1892, 0.7813, 0.8012], ["O", 0.8365, 0.6911, 0.9636], ["O", 0.2186, 0.5354, 0.8147], ["O", 0.3213, 0.6481, 0.9619], ["O", 0.9961, 0.3473, 0.647], ["In", 0.1682, 0.4975, 0.6228], ["In", 0.2186, 0.7517, 0.721], ["In", 0.9943, 0.1699, 0.6281], ["Zn", 0.4581, 0.4174, 0.6837], ["Zn", 0.2143, 0.0223, 0.773], ["O", 0.0334, 0.9379, 0.7581], ["O", 0.5428, 0.3584, 0.6568], ["O", 0.4959, 0.998, 0.6037], ["Zn", 0.2835, 0.9495, 0.8334], ["O", 0.0338, 0.6998, 0.7016], ["O", 0.6902, 0.6936, 0.6463], ["O", 0.344, 0.5003, 0.6454], ["In", 0.5292, 0.3465, 0.9399], ["Zn", 0.1544, 0.0071, 0.6234], ["O", 0.1727, 0.1728, 0.6463], ["In", 0.6823, 0.5102, 0.629], ["Zn", 0.6601, 0.297, 0.678], ["In", 0.404, 0.6061, 0.7925], ["O", 0.2725, 0.8173, 0.9118], ["O", 0.8203, 0.4155, 0.7004], ["Zn", 0.1592, 0.6495, 0.8328], ["O", 0.9286, 0.395, 0.7887], ["In", 0.2051, 0.3601, 0.8352], ["Zn", 0.8801, 0.5531, 0.7264], ["In", 0.6669, 0.9841, 0.9382], ["In", 0.3463, 0.6334, 0.6771], ["O", 0.6234, 0.524, 0.915], ["In", 0.1108, 0.7849, 0.8818], ["O", 0.4775, 0.1887, 0.91], ["O", 0.3386, 0.6743, 0.6019], ["O", 0.016, 0.0038, 0.9615], ["O", 0.1986, 0.6354, 0.7552], ["O", 0.3125, 0.3726, 0.9173], ["O", 0.4847, 0.8226, 0.6501], ["Zn", 0.6711, 0.0163, 0.6245], ["In", 0.6057, 0.1717, 0.8809], ["Zn", 0.3177, 0.3346, 0.7645], ["O", 0.4413, 0.1263, 0.8519], ["O", 0.1607, 0.3276, 0.9636], ["O", 0.3425, 0.1667, 0.6053], ["O", 0.501, 0.9985, 0.9588], ["O", 0.4964, 0.81, 0.7683], ["Zn", 0.992, 0.6798, 0.6222], ["O", 0.0332, 0.1799, 0.8186], ["In", 0.6711, 0.6844, 0.9434], ["O", 0.1671, 0.3288, 0.6018], ["O", 0.7571, 0.3176, 0.8555], ["Zn", 0.9989, 0.8387, 0.9438], ["Zn", 0.33, 0.4892, 0.9493], ["O", 0.4001, 0.5351, 0.7528], ["In", 0.407, 0.1442, 0.7279], ["O", 0.0674, 0.4952, 0.9136], ["O", 0.8366, 0.897, 0.8596], ["O", 0.3306, 0.2508, 0.7047], ["Zn", 0.3343, 0.8285, 0.7741], ["Zn", 0.7737, 0.4209, 0.789], ["In", 0.941, 0.4016, 0.8776], ["O", 0.3531, 0.3195, 0.859], ["O", 0.8283, 0.0589, 0.7653], ["O", 0.0976, 0.3584, 0.8689], ["O", 0.9877, 0.5952, 0.8559], ["O", 0.1638, 0.8395, 0.6035], ["O", 0.9967, 0.5147, 0.9652], ["O", 0.417, 0.8052, 0.706], ["In", 0.1628, 0.6614, 0.9417], ["Zn", 0.2979, 0.1352, 0.8796], ["O", 0.1951, 0.0462, 0.9136], ["Zn", 0.7159, 0.7303, 0.8347], ["O", 0.646, 0.4197, 0.8128], ["O", 0.8641, 0.513, 0.6448], ["O", 0.1382, 0.9594, 0.8592], ["O", 0.7313, 0.7672, 0.7544], ["In", 0.3415, 0.0063, 0.9359], ["O", 0.2981, 0.9376, 0.7454], ["Zn", 0.2057, 0.476, 0.737], ["Zn", 0.5119, 0.1751, 0.6227], ["O", 0.5034, 0.5012, 0.9641], ["O", 0.6882, 0.5983, 0.8624], ["O", 0.1824, 0.6494, 0.6513], ["O", 0.2813, 0.8031, 0.8568], ["O", 0.5735, 0.7456, 0.8164], ["O", 0.3975, 0.6201, 0.8868], ["O", 0.0113, 0.9735, 0.6964], ["O", 0.169, 0.8389, 0.9615], ["In", 0.3224, 0.8362, 0.6274], ["O", 0.6241, 0.1423, 0.6502], ["O", 0.0118, 0.5166, 0.6006], ["O", 0.1308, 0.2972, 0.7541], ["Zn", 0.7652, 0.4892, 0.8459], ["O", 0.0012, 0.01, 0.6011], ["O", 0.8626, 0.8331, 0.8072], ["O", 0.8328, 0.1782, 0.6028], ["O", 0.6717, 0.3384, 0.6035], ["In", 0.8639, 0.346, 0.9426], ["Zn", 0.8363, 0.8424, 0.6171], ["Zn", 0.1022, 0.8571, 0.6764], ["O", 0.6858, 0.3422, 0.962], ["O", 0.298, 0.9453, 0.6624], ["In", 0.4972, 0.9802, 0.679], ["In", 0.1717, 0.1769, 0.9404], ["Zn", 0.4, 0.7944, 0.8852], ["Zn", 0.72, 0.9342, 0.8801], ["Zn", 0.8926, 0.761, 0.7732], ["O", 0.9925, 0.843, 0.6454], ["O", 0.1674, 0.5325, 0.7025], ["O", 0.7261, 0.8876, 0.707], ["O", 0.7327, 0.8471, 0.9141], ["In", 0.897, 0.9646, 0.734], ["O", 0.5045, 0.4953, 0.6035], ["In", 0.5146, 0.6759, 0.6244], ["O", 0.9562, 0.7438, 0.9093], ["O", 0.3567, 0.3933, 0.8044], ["Zn", 0.1719, 0.1418, 0.6838]]}, "structure_after_r2scan": {"lattice_angstrom": [[9.567, 5.524, 0.0], [-9.567, 5.524, 0.0], [0.0, 0.0, 49.644]], "sites_fractional": [["Ga", 0.0016, 0.5023, 0.5639], ["Ga", 0.1662, 0.8342, 0.5658], ["Ga", 0.0009, 0.0022, 0.5644], ["Ga", 0.1664, 0.3319, 0.5645], ["Ga", 0.3344, 0.6689, 0.5643], ["Ga", 0.3354, 0.1666, 0.5672], ["Ga", 0.5014, 0.4992, 0.5658], ["Ga", 0.666, 0.8352, 0.564], ["Ga", 0.499, 0.9991, 0.5663], ["Ga", 0.6676, 0.3341, 0.566], ["Ga", 0.8323, 0.666, 0.5641], ["Ga", 0.8331, 0.1678, 0.5656], ["N", 0.1686, 0.6702, 0.5519], ["N", 0.3333, 0.0006, 0.5532], ["N", 0.1707, 0.1674, 0.5524], ["N", 0.3347, 0.5006, 0.5527], ["N", 0.4995, 0.8353, 0.5519], ["N", 0.5002, 0.3325, 0.553], ["N", 0.6651, 0.6666, 0.5521], ["N", 0.8339, 0.0023, 0.552], ["N", 0.6652, 0.1662, 0.553], ["N", 0.8326, 0.4992, 0.552], ["N", 0.0006, 0.834, 0.5523], ["N", 0.0003, 0.3334, 0.5521], ["Ga", 0.1671, 0.6677, 0.5128], ["Ga", 0.3335, 0.0004, 0.5136], ["Ga", 0.1679, 0.1668, 0.5131], ["Ga", 0.3339, 0.5002, 0.5131], ["Ga", 0.4999, 0.8341, 0.5128], ["Ga", 0.4999, 0.3329, 0.5135], ["Ga", 0.6662, 0.6664, 0.5129], ["Ga", 0.8336, 0.0007, 0.5128], ["Ga", 0.6663, 0.1665, 0.5134], ["Ga", 0.8328, 0.4995, 0.5128], ["Ga", 0.0004, 0.8334, 0.513], ["Ga", 0.9999, 0.333, 0.5129], ["N", 0.0, 0.5, 0.5], ["N", 0.1667, 0.8333, 0.5], ["N", 0.0, 0.0, 0.5], ["N", 0.1667, 0.3333, 0.5], ["N", 0.3333, 0.6667, 0.5], ["N", 0.3333, 0.1667, 0.5], ["N", 0.5, 0.5, 0.5], ["N", 0.6667, 0.8333, 0.5], ["N", 0.5, 0.0, 0.5], ["N", 0.6667, 0.3333, 0.5], ["N", 0.8333, 0.6667, 0.5], ["N", 0.8333, 0.1667, 0.5], ["Ga", 0.0, 0.5, 0.4605], ["Ga", 0.1667, 0.8333, 0.4605], ["Ga", 0.0, 0.0, 0.4605], ["Ga", 0.1667, 0.3333, 0.4605], ["Ga", 0.3333, 0.6667, 0.4605], ["Ga", 0.3333, 0.1667, 0.4605], ["Ga", 0.5, 0.5, 0.4605], ["Ga", 0.6667, 0.8333, 0.4605], ["Ga", 0.5, 0.0, 0.4605], ["Ga", 0.6667, 0.3333, 0.4605], ["Ga", 0.8333, 0.6667, 0.4605], ["Ga", 0.8333, 0.1667, 0.4605], ["N", 0.1667, 0.6667, 0.4476], ["N", 0.3333, 1.0, 0.4476], ["N", 0.1667, 0.1667, 0.4476], ["N", 0.3333, 0.5, 0.4476], ["N", 0.5, 0.8333, 0.4476], ["N", 0.5, 0.3333, 0.4476], ["N", 0.6667, 0.6667, 0.4476], ["N", 0.8333, 1.0, 0.4476], ["N", 0.6667, 0.1667, 0.4476], ["N", 0.8333, 0.5, 0.4476], ["N", 0.0, 0.8333, 0.4476], ["N", 1.0, 0.3333, 0.4476], ["Ga", 0.1667, 0.6667, 0.4082], ["Ga", 0.3333, 1.0, 0.4082], ["Ga", 0.1667, 0.1667, 0.4082], ["Ga", 0.3333, 0.5, 0.4082], ["Ga", 0.5, 0.8333, 0.4082], ["Ga", 0.5, 0.3333, 0.4082], ["Ga", 0.6667, 0.6667, 0.4082], ["Ga", 0.8333, 1.0, 0.4082], ["Ga", 0.6667, 0.1667, 0.4082], ["Ga", 0.8333, 0.5, 0.4082], ["Ga", 0.0, 0.8333, 0.4082], ["Ga", 1.0, 0.3333, 0.4082], ["N", 0.0, 0.5, 0.3953], ["N", 0.1667, 0.8333, 0.3953], ["N", 0.0, 0.0, 0.3953], ["N", 0.1667, 0.3333, 0.3953], ["N", 0.3333, 0.6667, 0.3953], ["N", 0.3333, 0.1667, 0.3953], ["N", 0.5, 0.5, 0.3953], ["N", 0.6667, 0.8333, 0.3953], ["N", 0.5, 0.0, 0.3953], ["N", 0.6667, 0.3333, 0.3953], ["N", 0.8333, 0.6667, 0.3953], ["N", 0.8333, 0.1667, 0.3953], ["Ga", 0.0, 0.5, 0.3559], ["Ga", 0.1667, 0.8333, 0.3559], ["Ga", 0.0, 0.0, 0.3559], ["Ga", 0.1667, 0.3333, 0.3559], ["Ga", 0.3333, 0.6667, 0.3559], ["Ga", 0.3333, 0.1667, 0.3559], ["Ga", 0.5, 0.5, 0.3559], ["Ga", 0.6667, 0.8333, 0.3559], ["Ga", 0.5, 0.0, 0.3559], ["Ga", 0.6667, 0.3333, 0.3559], ["Ga", 0.8333, 0.6667, 0.3559], ["Ga", 0.8333, 0.1667, 0.3559], ["N", 0.1667, 0.6667, 0.343], ["N", 0.3333, 1.0, 0.343], ["N", 0.1667, 0.1667, 0.343], ["N", 0.3333, 0.5, 0.343], ["N", 0.5, 0.8333, 0.343], ["N", 0.5, 0.3333, 0.343], ["N", 0.6667, 0.6667, 0.343], ["N", 0.8333, 1.0, 0.343], ["N", 0.6667, 0.1667, 0.343], ["N", 0.8333, 0.5, 0.343], ["N", 0.0, 0.8333, 0.343], ["N", 1.0, 0.3333, 0.343], ["H", 0.3333, 1.0, 0.3225], ["H", 0.1667, 0.1667, 0.3225], ["H", 0.3333, 0.5, 0.3225], ["H", 0.5, 0.8333, 0.3225], ["H", 0.6667, 0.6667, 0.3225], ["H", 0.6667, 0.1667, 0.3225], ["H", 0.8333, 0.5, 0.3225], ["H", 0.0, 0.8333, 0.3225], ["H", 1.0, 0.3333, 0.3225], ["Ga", 0.999, 0.5008, 0.002], ["Ga", 0.1661, 0.8337, 0.9998], ["Ga", 0.0003, 0.9984, 0.9989], ["Ga", 0.1624, 0.3297, 0.0007], ["Ga", 0.3334, 0.6656, 0.9994], ["Ga", 0.335, 0.1677, 0.0001], ["Ga", 0.5004, 0.4993, 0.002], ["Ga", 0.6638, 0.8322, 0.0015], ["Ga", 0.4998, 0.9989, 0.9973], ["Ga", 0.67, 0.3337, 0.9996], ["Ga", 0.8335, 0.6673, 0.0002], ["Ga", 0.831, 0.1615, 0.999], ["N", 0.1683, 0.6683, 0.0129], ["N", 0.3349, 0.0002, 0.0118], ["N", 0.1671, 0.1648, 0.0128], ["N", 0.3315, 0.4984, 0.013], ["N", 0.4965, 0.8338, 0.0128], ["N", 0.5022, 0.3323, 0.0129], ["N", 0.6662, 0.6666, 0.0136], ["N", 0.8344, 0.9987, 0.0126], ["N", 0.6652, 0.1638, 0.012], ["N", 0.8318, 0.5006, 0.0136], ["N", 0.0011, 0.8336, 0.013], ["N", 0.9956, 0.33, 0.0129], ["Ga", 0.1675, 0.6675, 0.0522], ["Ga", 0.3342, 0.0, 0.0516], ["Ga", 0.1667, 0.1661, 0.0521], ["Ga", 0.3329, 0.5001, 0.0523], ["Ga", 0.499, 0.8339, 0.052], ["Ga", 0.5006, 0.3329, 0.0523], ["Ga", 0.6672, 0.667, 0.0526], ["Ga", 0.8342, 0.0004, 0.052], ["Ga", 0.6662, 0.1658, 0.0516], ["Ga", 0.8326, 0.5002, 0.0525], ["Ga", 0.0003, 0.8337, 0.0521], ["Ga", 0.999, 0.3323, 0.0523], ["N", 0.0, 0.5, 0.0652], ["N", 0.1667, 0.8333, 0.0652], ["N", 0.0, 0.0, 0.0652], ["N", 0.1667, 0.3333, 0.0652], ["N", 0.3333, 0.6667, 0.0652], ["N", 0.3333, 0.1667, 0.0652], ["N", 0.5, 0.5, 0.0652], ["N", 0.6667, 0.8333, 0.0652], ["N", 0.5, 0.0, 0.0652], ["N", 0.6667, 0.3333, 0.0652], ["N", 0.8333, 0.6667, 0.0652], ["N", 0.8333, 0.1667, 0.0652], ["Ga", 0.0, 0.5, 0.1046], ["Ga", 0.1667, 0.8333, 0.1046], ["Ga", 0.0, 0.0, 0.1046], ["Ga", 0.1667, 0.3333, 0.1046], ["Ga", 0.3333, 0.6667, 0.1046], ["Ga", 0.3333, 0.1667, 0.1046], ["Ga", 0.5, 0.5, 0.1046], ["Ga", 0.6667, 0.8333, 0.1046], ["Ga", 0.5, 0.0, 0.1046], ["Ga", 0.6667, 0.3333, 0.1046], ["Ga", 0.8333, 0.6667, 0.1046], ["Ga", 0.8333, 0.1667, 0.1046], ["N", 0.1667, 0.6667, 0.1175], ["N", 0.3333, 1.0, 0.1175], ["N", 0.1667, 0.1667, 0.1175], ["N", 0.3333, 0.5, 0.1175], ["N", 0.5, 0.8333, 0.1175], ["N", 0.5, 0.3333, 0.1175], ["N", 0.6667, 0.6667, 0.1175], ["N", 0.8333, 1.0, 0.1175], ["N", 0.6667, 0.1667, 0.1175], ["N", 0.8333, 0.5, 0.1175], ["N", 0.0, 0.8333, 0.1175], ["N", 1.0, 0.3333, 0.1175], ["Ga", 0.1667, 0.6667, 0.1569], ["Ga", 0.3333, 1.0, 0.1569], ["Ga", 0.1667, 0.1667, 0.1569], ["Ga", 0.3333, 0.5, 0.1569], ["Ga", 0.5, 0.8333, 0.1569], ["Ga", 0.5, 0.3333, 0.1569], ["Ga", 0.6667, 0.6667, 0.1569], ["Ga", 0.8333, 1.0, 0.1569], ["Ga", 0.6667, 0.1667, 0.1569], ["Ga", 0.8333, 0.5, 0.1569], ["Ga", 0.0, 0.8333, 0.1569], ["Ga", 1.0, 0.3333, 0.1569], ["N", 0.0, 0.5, 0.1698], ["N", 0.1667, 0.8333, 0.1698], ["N", 0.0, 0.0, 0.1698], ["N", 0.1667, 0.3333, 0.1698], ["N", 0.3333, 0.6667, 0.1698], ["N", 0.3333, 0.1667, 0.1698], ["N", 0.5, 0.5, 0.1698], ["N", 0.6667, 0.8333, 0.1698], ["N", 0.5, 0.0, 0.1698], ["N", 0.6667, 0.3333, 0.1698], ["N", 0.8333, 0.6667, 0.1698], ["N", 0.8333, 0.1667, 0.1698], ["Ga", 0.0, 0.5, 0.2093], ["Ga", 0.1667, 0.8333, 0.2093], ["Ga", 0.0, 0.0, 0.2093], ["Ga", 0.1667, 0.3333, 0.2093], ["Ga", 0.3333, 0.6667, 0.2093], ["Ga", 0.3333, 0.1667, 0.2093], ["Ga", 0.5, 0.5, 0.2093], ["Ga", 0.6667, 0.8333, 0.2093], ["Ga", 0.5, 0.0, 0.2093], ["Ga", 0.6667, 0.3333, 0.2093], ["Ga", 0.8333, 0.6667, 0.2093], ["Ga", 0.8333, 0.1667, 0.2093], ["N", 0.1667, 0.6667, 0.2222], ["N", 0.3333, 1.0, 0.2222], ["N", 0.1667, 0.1667, 0.2222], ["N", 0.3333, 0.5, 0.2222], ["N", 0.5, 0.8333, 0.2222], ["N", 0.5, 0.3333, 0.2222], ["N", 0.6667, 0.6667, 0.2222], ["N", 0.8333, 1.0, 0.2222], ["N", 0.6667, 0.1667, 0.2222], ["N", 0.8333, 0.5, 0.2222], ["N", 0.0, 0.8333, 0.2222], ["N", 1.0, 0.3333, 0.2222], ["H", 0.3333, 1.0, 0.2427], ["H", 0.1667, 0.1667, 0.2427], ["H", 0.3333, 0.5, 0.2427], ["H", 0.5, 0.8333, 0.2427], ["H", 0.6667, 0.6667, 0.2427], ["H", 0.6667, 0.1667, 0.2427], ["H", 0.8333, 0.5, 0.2427], ["H", 0.0, 0.8333, 0.2427], ["H", 1.0, 0.3333, 0.2427], ["In", 0.9774, 0.232, 0.7827], ["O", 0.5569, 0.1398, 0.7056], ["O", 0.6636, 0.8406, 0.601], ["Zn", 0.0569, 0.5811, 0.7825], ["O", 0.8293, 0.6682, 0.6012], ["O", 0.4813, 0.5763, 0.6973], ["O", 0.5789, 0.965, 0.8942], ["Zn", 0.8143, 0.7507, 0.8889], ["In", 0.696, 0.8689, 0.7861], ["Zn", 0.2112, 0.4565, 0.899], ["O", 0.2357, 0.062, 0.8116], ["Zn", 0.8467, 0.3499, 0.621], ["O", 0.7891, 0.2395, 0.907], ["In", 0.0174, 0.9841, 0.8306], ["O", 0.8191, 0.9955, 0.6449], ["O", 0.8192, 0.1517, 0.9613], ["O", 0.6402, 0.8232, 0.965], ["In", 0.4818, 0.4863, 0.8842], ["In", 0.5476, 0.7146, 0.7302], ["In", 0.8211, 0.8575, 0.6727], ["Zn", 0.3289, 0.3255, 0.6241], ["O", 0.3475, 0.1758, 0.962], ["O", 0.8792, 0.575, 0.7643], ["O", 0.3862, 0.1992, 0.766], ["In", 0.4307, 0.2579, 0.8214], ["In", 0.996, 0.4985, 0.6756], ["O", 0.1854, 0.7702, 0.8016], ["O", 0.8353, 0.6881, 0.9637], ["O", 0.2158, 0.5266, 0.8151], ["O", 0.319, 0.645, 0.962], ["O", 0.9941, 0.3443, 0.6471], ["In", 0.1664, 0.4949, 0.6227], ["In", 0.2168, 0.7418, 0.7215], ["In", 0.9931, 0.1669, 0.6282], ["Zn", 0.4564, 0.4067, 0.6842], ["Zn", 0.2088, 0.0103, 0.7737], ["O", 0.0286, 0.9232, 0.7585], ["O", 0.5419, 0.3518, 0.6567], ["O", 0.4939, 0.9956, 0.6041], ["Zn", 0.278, 0.9401, 0.8342], ["O", 0.032, 0.6922, 0.7022], ["O", 0.6879, 0.6898, 0.6465], ["O", 0.3411, 0.4966, 0.6451], ["In", 0.5251, 0.3414, 0.9403], ["Zn", 0.1529, 0.004, 0.6236], ["O", 0.1713, 0.1692, 0.6466], ["In", 0.6806, 0.5071, 0.6291], ["Zn", 0.6582, 0.2894, 0.6784], ["In", 0.4, 0.5959, 0.7926], ["O", 0.2681, 0.8115, 0.9121], ["O", 0.8186, 0.4097, 0.7005], ["Zn", 0.1567, 0.64, 0.8333], ["O", 0.9239, 0.3829, 0.7894], ["In", 0.2008, 0.3506, 0.8354], ["Zn", 0.879, 0.5457, 0.7269], ["In", 0.6637, 0.9801, 0.9386], ["In", 0.3449, 0.6267, 0.6773], ["O", 0.6201, 0.5174, 0.9152], ["In", 0.1051, 0.7737, 0.8822], ["O", 0.4743, 0.1826, 0.9107], ["O", 0.3369, 0.6729, 0.602], ["O", 0.0154, 0.001, 0.9618], ["O", 0.1952, 0.6238, 0.7555], ["O", 0.3095, 0.3679, 0.9177], ["O", 0.4822, 0.8173, 0.6506], ["Zn", 0.67, 0.0139, 0.6247], ["In", 0.6001, 0.1635, 0.8816], ["Zn", 0.3169, 0.3252, 0.7645], ["O", 0.4365, 0.1171, 0.8525], ["O", 0.1586, 0.3244, 0.9638], ["O", 0.3411, 0.1645, 0.6054], ["O", 0.4979, 0.9941, 0.9591], ["O", 0.4939, 0.8007, 0.7683], ["Zn", 0.9905, 0.6774, 0.6223], ["O", 0.0294, 0.1706, 0.8188], ["In", 0.6699, 0.6798, 0.9433], ["O", 0.1652, 0.3259, 0.6019], ["O", 0.7505, 0.3107, 0.8566], ["Zn", 0.9973, 0.8361, 0.9438], ["Zn", 0.3279, 0.4858, 0.9497], ["O", 0.3971, 0.5247, 0.753], ["In", 0.405, 0.1323, 0.7288], ["O", 0.0626, 0.4906, 0.9134], ["O", 0.8328, 0.8931, 0.8597], ["O", 0.3314, 0.2401, 0.7053], ["Zn", 0.3309, 0.8172, 0.7745], ["Zn", 0.7707, 0.4113, 0.7899], ["In", 0.9358, 0.3919, 0.8779], ["O", 0.3497, 0.3122, 0.8594], ["O", 0.8277, 0.0486, 0.7655], ["O", 0.094, 0.3517, 0.8691], ["O", 0.9827, 0.586, 0.8563], ["O", 0.163, 0.8374, 0.604], ["O", 0.9942, 0.509, 0.9653], ["O", 0.416, 0.7971, 0.7065], ["In", 0.1589, 0.6559, 0.942], ["Zn", 0.292, 0.1266, 0.8799], ["O", 0.1906, 0.0406, 0.914], ["Zn", 0.7106, 0.7228, 0.8351], ["O", 0.6419, 0.4087, 0.8135], ["O", 0.8623, 0.5107, 0.6451], ["O", 0.1309, 0.9485, 0.8599], ["O", 0.7269, 0.7558, 0.7549], ["In", 0.3373, 0.0008, 0.9363], ["O", 0.2951, 0.9266, 0.7458], ["Zn", 0.2037, 0.4657, 0.7368], ["Zn", 0.5111, 0.1733, 0.6231], ["O", 0.5017, 0.4982, 0.9643], ["O", 0.6839, 0.5925, 0.8629], ["O", 0.1811, 0.6456, 0.6516], ["O", 0.2763, 0.7933, 0.8573], ["O", 0.5686, 0.7366, 0.8165], ["O", 0.3934, 0.6134, 0.8873], ["O", 0.011, 0.9689, 0.697], ["O", 0.1671, 0.8348, 0.9618], ["In", 0.3213, 0.8337, 0.6278], ["O", 0.6211, 0.1358, 0.6508], ["O", 0.0099, 0.5138, 0.6007], ["O", 0.1287, 0.2868, 0.754], ["Zn", 0.7616, 0.4834, 0.8467], ["O", 0.9998, 0.007, 0.6014], ["O", 0.8581, 0.8222, 0.8077], ["O", 0.8314, 0.175, 0.603], ["O", 0.6705, 0.3361, 0.6037], ["In", 0.8595, 0.3404, 0.9429], ["Zn", 0.8336, 0.8397, 0.6171], ["Zn", 0.1008, 0.8513, 0.6772], ["O", 0.6832, 0.3391, 0.9622], ["O", 0.2971, 0.9391, 0.6635], ["In", 0.4961, 0.9736, 0.6796], ["In", 0.1694, 0.1734, 0.9407], ["Zn", 0.3962, 0.7879, 0.8858], ["Zn", 0.718, 0.9311, 0.8805], ["Zn", 0.887, 0.7475, 0.7738], ["O", 0.9918, 0.8398, 0.646], ["O", 0.165, 0.5253, 0.7026], ["O", 0.7247, 0.8755, 0.7072], ["O", 0.7306, 0.843, 0.9141], ["In", 0.8951, 0.9537, 0.7343], ["O", 0.5041, 0.4935, 0.6036], ["In", 0.5128, 0.6729, 0.6244], ["O", 0.9517, 0.7381, 0.9095], ["O", 0.353, 0.3839, 0.8047], ["Zn", 0.1728, 0.1355, 0.6839]]}, "definitions": "The barrier for holes is the channel's valence edge less the insulator's, and that for electrons is the insulator's conduction edge less the channel's. By our own rule, the glass's valence edge passes over one filled level for every 20 anions, which in oxides usually puts it 0.2 to 0.7 eV under the highest, and with nitrogen can put it further. Its conduction edge passes over up to as many empty levels that are spread over fewer than ten atoms.", "run_times": ["r²SCAN and HSE06 on the channel's crystal (4 atoms): 11 s on 16 vCPUs (Intel Xeon).", "melt, quench and vibrations of the glass with PET-MAD, 6 runs (126 atoms): 2,170 to 3,081 s each on 4 vCPUs (AMD EPYC).", "r²SCAN relaxation of the glass in the DFT code, 6 runs (126 atoms): 197 to 872 s each on 16 vCPUs (AMD EPYC).", "levels of the glass in the DFT code, once with HSE06 and twice with dielectric-dependent PBE0, 6 runs (126 atoms): 428 to 896 s each on 16 vCPUs (AMD EPYC, Intel Xeon).", "melt and quench of the insulator on the channel with PET-MAD, 10 runs (312 atoms): 725 to 1,678 s each on 16 vCPUs (AMD EPYC, Intel Xeon).", "r²SCAN relaxation of the stack in the DFT code, 10 runs (402 atoms): 415 to 850 s each on 16 vCPUs (AMD EPYC, Intel Xeon)."]}